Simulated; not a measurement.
{"formula": "CsEuMgSe3", "space_group": "Cmcm", "property": "orbital make-up of the electronic states", "method": {"name": "r²SCAN+rVV10, with Löwdin's projections of the states", "program": "our DFT code", "known_error": "In our tests on 61 crystals, our DFT code and VASP agreed within 0.05 eV on a centre and 1 point on a share nine times in ten, but another choice of orbitals often changes a share by 10 to 60% of itself, and typically moves a centre by 0.1 eV, or by 0.3 for an early metal's d and 0.7 for a metal's p."}, "notes": ["Our DFT code projects the states on free atoms' orbitals, made orthogonal by Löwdin's method, and our own script averages over energy, so counts and shares are approximate.", "A shell's centre is the mean energy of the middle 80% of its filled states, over all its element's atoms, and its marks are the means around their 10% and 90% points. Its count includes its share of the bonds, so a formally empty shell has one too.", "Energies are from the Fermi level, and states are counted down to −12 eV, or −17 for Cs 5p, Eu 5d and Se 4p. A shell may have gaps between its marks, so its centre is a mean and needn't be a level. Weight in a distant band can pull a mark far out, and the centre too.", "Densities of states are of both spins, and are converged to about 5%, except beside narrow peaks and in dips. Those at the Fermi level are averaged over about 0.1 eV, so beside a steep edge they take in its tail.", "The empty d shell of Cs isn't projected on, though those of Ca, Sr and Ba are. So the other atoms' figures take in part of that weight, and can read up to about a fifth higher than they would beside one of those three.", "The rest of the states lies in shells that aren't named, such as most elements' outer s, or in no orbital, as between the atoms. Most metals' empty p shells aren't projected on, so their neighbours' counts and shares take in part of that weight.", "The d shell of Eu is wide enough to take in part of the neighbours' states, so its weight in the filled states and at the Fermi level can be too high.", "These states are calculated without spin–orbit coupling, which would split Cs 5p, Eu 4f and Se 4p.", "The remaining notes are on the crystal's structure and ground state.", "r²SCAN can make the volume of a compound of divalent Eu 5% too small."], "caution": "The crystal's structure or ground state is in some doubt; see the notes after the results.", "structure": {"cell": {"a": 4.364, "b": 15.508, "c": 11.428}, "sites": [["Cs", "4c", 0, 0.26, 0.25], ["Eu", "4a", 0, 0, 0], ["Mg", "4c", 0, 0.5373, 0.25], ["Se", "4c", 0, 0.9462, 0.25], ["Se", "8f", 0, 0.3801, 0.5576]], "relaxed_in": "r²SCAN+rVV10", "starting_structure": "a calculated one from the Alexandria database"}, "values": {"filled_shells": {"Cs 5p": {"electrons_per_atom": 6.0, "centre_eV": -7.87, "lower_mark_eV": -8.1, "upper_mark_eV": -7.7}, "Eu 5d": {"electrons_per_atom": 1.8, "centre_eV": null, "lower_mark_eV": null, "upper_mark_eV": -1.1}, "Eu 4f": {"electrons_per_atom": 6.5, "centre_eV": -0.85, "lower_mark_eV": -1.4, "upper_mark_eV": -0.4}, "Se 4p": {"electrons_per_atom": 4.9, "centre_eV": -1.54, "lower_mark_eV": -2.8, "upper_mark_eV": -0.6}}, "states_at_the_fermi_level_per_eV_per_atom": 0.41, "mean_states_per_eV_per_atom_in_ranges_from_the_fermi_level": {"−1.5 to 0 eV": 1.67, "−0.3 to 0 eV": 0.29, "0 to 0.3 eV": 0.42, "0 to 1.5 eV": 0.11}, "shares_at_the_fermi_level_percent": {"Eu 4f": 57, "Se 4p": 41, "Eu 5d": 1, "the rest": 2}, "states_at_the_fermi_level_per_eV_per_atom_of_its_element": {"Eu 5d": 0.029, "Eu 4f": 1.38, "Se 4p": 0.33}}, "ground_state": {"method": "r²SCAN+rVV10", "program": "our DFT code", "energy_above_hull_meV_per_atom": 54, "magnetic_order": "antiferromagnetic", "kind_of_order_is_decided_in_this_method": false}, "notes_on_the_results": {"notes": ["Part of Eu 5d lies far down, among the s bands, which pull its lower mark down to −11.7 eV, and can pull its centre too, which comes out at −3.40 eV, so neither is given as a value.", "Within 1.5 eV of the Fermi level the density of states, per eV and atom and averaged over about 0.1 eV, is highest (2.61) at −0.70 eV. It stays above half of that from −1.78 to −0.43 eV, which reaches beyond those 1.5 eV. Within 1.5 eV of the Fermi level it is lowest (0.000) at the upper end of that range.", "The remaining notes are on the crystal's structure and ground state.", "The magnetic order is undecided, since the lowest states are too close to rank with confidence.", "r²SCAN puts europium's filled 4f states too high, which often closes a gap. In that functional the crystal's electrons nearly fill whole bands, so the real one may well be a semiconductor.", "r²SCAN+rVV10 can choose the wrong magnetic order in a metal."]}, "run_times": {"this_property": ["Our DFT code, r²SCAN+rVV10 single point with density of states (24 atoms, 72 k-points, 450-point k-mesh for the density of states, spin-polarised): 4.7 min on 16 vCPUs (Intel Xeon)."]}}